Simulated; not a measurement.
{"formula": "CsSmZnTe3", "space_group": "Cmcm", "property": "Bader charges", "method": {"name": "r²SCAN+rVV10, with Bader's analysis of the density", "program": "our DFT code", "known_error": "In our tests on ten compounds of lanthanides with 4f in the core, our DFT code's charge on the lanthanide was 0.03 to 0.08 e higher than VASP's, and no other element's differed by more."}, "notes": ["A Bader charge is not an oxidation state: in a salt it's usually smaller, and in an alloy it also counts how the atoms share the space.", "Our own script averages the atoms' charges, and gives any maximum of the density on a bond between two like atoms of a non-metal or metalloid to those atoms.", "The values leave out spin–orbit coupling.", "The remaining notes are on the crystal's structure and ground state.", "Sm is calculated as trivalent, with its 4f electrons held in the core, so their moment and levels are left out. Its PAW file is pslibrary's, regenerated with an added f projector that was set by agreement with VASP.", "Sm's empty 4f level may really lie below the conduction band, and narrow the gap.", "The gap in r²SCAN+rVV10 is typically 20 to 30% too narrow, by our tests.", "With spin–orbit coupling a gap in r²SCAN+rVV10 is usually too narrow, so it needn't be nearer the real one than the gap without.", "The ground state's values with spin–orbit coupling are our DFT code's without it, plus the changes that VASP finds in r²SCAN, since our DFT code can't add it with our PAW files that hold 4f electrons in the core."], "caution": "The crystal's structure or ground state is in some doubt; see the notes after the results.", "structure": {"cell": {"a": 4.433, "b": 16.716, "c": 11.788}, "sites": [["Cs", "4c", 0, 0.2567, 0.25], ["Sm", "4a", 0, 0, 0], ["Zn", "4c", 0, 0.5404, 0.25], ["Te", "4c", 0, 0.9417, 0.25], ["Te", "8f", 0, 0.3749, 0.5609]], "relaxed_in": "r²SCAN+rVV10", "starting_structure": "a measured one from the Crystallography Open Database"}, "values": {"mean_charges_e": {"Cs": 0.79, "Sm": 1.77, "Zn": 0.53, "Te": -1.03}, "mean_basin_volumes_Å3": {"Cs": 39.2, "Sm": 19.6, "Zn": 16.7, "Te": 47.6}}, "ground_state": {"method": "r²SCAN+rVV10", "program": "our DFT code", "energy_above_hull_meV_per_atom": 0, "magnetic_order_without_4f_moments": "none"}, "notes_on_the_results": {"notes": ["The remaining notes are on the crystal's structure and ground state.", "The ground state's band edges weren't searched for again with spin–orbit coupling, so its gap with that may be too wide."]}, "run_times": {"this_property": ["Our DFT code, r²SCAN+rVV10 single point with Bader charges (12 atoms, 120 k-points): 48 s on 4 vCPUs (AMD EPYC)."]}}